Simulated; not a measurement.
{"formula": "C13H21NO4S", "space_group": "C2", "property": "electric field gradients and quadrupole couplings", "method": {"name": "r²SCAN+rVV10", "program": "dft", "known_error": "In our tests on 74 crystals, 83 quadrupole couplings of various elements lay typically 10% from the measured ones, and within 25% four times in five, though small ones can be far off."}, "notes": ["The gradients are for atoms at rest. Vzz is the tensor's principal value of largest size. A coupling is the size of eQVzz/h, for the isotope's tabulated quadrupole moment Q (Stone, IAEA, INDC(NDS)-0833, 2021). A site's number counts its element's sites in the structure's order.", "Our tests had no ²H, and no ¹⁴N in a molecule. Where water or a CH₃, NH₃ or NH₄ group turns, a measured coupling is an average, and can be far smaller.", "The remaining notes are on the crystal's structure and ground state.", "In a crystal of molecules, the gap in r²SCAN+rVV10 was typically 35 to 45% narrower than by G₀W₀ in our tests."], "caution": "Some of these results are doubtful; see the notes after them.", "structure": {"cell": {"a": 16.325, "b": 7.455, "c": 11.299, "beta": 115.22}, "sites": [["C", "4c", 0.0005, 0.0035, 0.2823], ["C", "4c", 0.0089, 0.9789, 0.1543], ["C", "4c", 0.0727, 0.1337, 0.3684], ["C", "4c", 0.1074, 0.5, 0.7729], ["C", "4c", 0.1583, 0.7371, 0.6085], ["C", "4c", 0.1653, 0.5407, 0.5676], ["C", "4c", 0.1732, 0.0536, 0.2739], ["C", "4c", 0.1832, 0.2431, 0.2212], ["C", "4c", 0.205, 0.5447, 0.7986], ["C", "4c", 0.2171, 0.738, 0.7584], ["C", "4c", 0.2345, 0.4601, 0.6956], ["C", "4c", 0.2374, 0.9948, 0.0585], ["C", "4c", 0.2493, 0.2592, 0.6989], ["H", "4c", 0.0103, 0.1006, 0.905], ["H", "4c", 0.0091, 0.8748, 0.3324], ["H", "4c", 0.0333, 0.8693, 0.9042], ["H", "4c", 0.0668, 0.0556, 0.7375], ["H", "4c", 0.0618, 0.2677, 0.3238], ["H", "4c", 0.0567, 0.5328, 0.6753], ["H", "4c", 0.0734, 0.146, 0.4652], ["H", "4c", 0.0895, 0.5728, 0.8422], ["H", "4c", 0.0883, 0.7736, 0.5849], ["H", "4c", 0.1014, 0.3572, 0.7905], ["H", "4c", 0.1008, 0.4702, 0.5348], ["H", "4c", 0.1122, 0.3988, 0.0758], ["H", "4c", 0.1662, 0.0256, 0.0246], ["H", "4c", 0.1745, 0.3443, 0.2852], ["H", "4c", 0.1833, 0.8325, 0.5582], ["H", "4c", 0.1869, 0.5308, 0.4895], ["H", "4c", 0.2009, 0.845, 0.811], ["H", "4c", 0.2118, 0.1836, 0.7425], ["H", "4c", 0.2364, 0.2039, 0.603], ["H", "4c", 0.2364, 0.5663, 1.0024], ["H", "4c", 0.2449, 0.8518, 0.0443], ["O", "4c", 0.0895, 0.6297, 0.2704], ["O", "4c", 0.1188, 0.2702, 0.0912], ["O", "4c", 0.117, 0.6484, 0.0747], ["O", "4c", 0.1611, 0.0699, 0.3915], ["N", "4c", 0.1037, 0.94, 0.1803], ["S", "4c", 0.1322, 0.7252, 0.2005]], "relaxed_in": "r²SCAN+rVV10", "starting_structure": "a measured one from the Crystallography Open Database"}, "values": {"sites": {"C1": {"Vzz_1e21_V_per_m2": -0.52, "asymmetry": 0.24}, "C2": {"Vzz_1e21_V_per_m2": 3.65, "asymmetry": 0.33}, "C3": {"Vzz_1e21_V_per_m2": 3.94, "asymmetry": 0.13}, "C4": {"Vzz_1e21_V_per_m2": 0.64, "asymmetry": 0.77}, "C5": {"Vzz_1e21_V_per_m2": -0.83, "asymmetry": 0.84}, "C6": {"Vzz_1e21_V_per_m2": -1.09, "asymmetry": 0.71}, "C7": {"Vzz_1e21_V_per_m2": 3.08, "asymmetry": 1.0}, "C8": {"Vzz_1e21_V_per_m2": 2.88, "asymmetry": 0.43}, "C9": {"Vzz_1e21_V_per_m2": 0.7, "asymmetry": 0.35}, "C10": {"Vzz_1e21_V_per_m2": -0.29, "asymmetry": 0.72}, "C11": {"Vzz_1e21_V_per_m2": -0.99, "asymmetry": 0.97}, "C12": {"Vzz_1e21_V_per_m2": 0.92, "asymmetry": 0.9}, "C13": {"Vzz_1e21_V_per_m2": 2.23, "asymmetry": 0.28}, "H1": {"Vzz_1e21_V_per_m2": 2.6, "asymmetry": 0.05, "isotope": "2H", "quadrupole_coupling_size_MHz": 0.179, "highest_NQR_line_MHz": 0.137}, "H2": {"Vzz_1e21_V_per_m2": 2.73, "asymmetry": 0.01, "isotope": "2H", "quadrupole_coupling_size_MHz": 0.189, "highest_NQR_line_MHz": 0.142}, "H3": {"Vzz_1e21_V_per_m2": 2.63, "asymmetry": 0.09, "isotope": "2H", "quadrupole_coupling_size_MHz": 0.182, "highest_NQR_line_MHz": 0.14}, "H4": {"Vzz_1e21_V_per_m2": 2.79, "asymmetry": 0.01, "isotope": "2H", "quadrupole_coupling_size_MHz": 0.193, "highest_NQR_line_MHz": 0.145}, "H5": {"Vzz_1e21_V_per_m2": 2.55, "asymmetry": 0.07, "isotope": "2H", "quadrupole_coupling_size_MHz": 0.176, "highest_NQR_line_MHz": 0.135}, "H6": {"Vzz_1e21_V_per_m2": 2.87, "asymmetry": 0.03, "isotope": "2H", "quadrupole_coupling_size_MHz": 0.198, "highest_NQR_line_MHz": 0.15}, "H7": {"Vzz_1e21_V_per_m2": 2.73, "asymmetry": 0.08, "isotope": "2H", "quadrupole_coupling_size_MHz": 0.188, "highest_NQR_line_MHz": 0.145}, "H8": {"Vzz_1e21_V_per_m2": 2.78, "asymmetry": 0.02, "isotope": "2H", "quadrupole_coupling_size_MHz": 0.192, "highest_NQR_line_MHz": 0.145}, "H9": {"Vzz_1e21_V_per_m2": 2.82, "asymmetry": 0.01, "isotope": "2H", "quadrupole_coupling_size_MHz": 0.195, "highest_NQR_line_MHz": 0.147}, "H10": {"Vzz_1e21_V_per_m2": 2.8, "asymmetry": 0.04, "isotope": "2H", "quadrupole_coupling_size_MHz": 0.194, "highest_NQR_line_MHz": 0.147}, "H11": {"Vzz_1e21_V_per_m2": 2.82, "asymmetry": 0.02, "isotope": "2H", "quadrupole_coupling_size_MHz": 0.195, "highest_NQR_line_MHz": 0.147}, "H12": {"Vzz_1e21_V_per_m2": 3.75, "asymmetry": 0.16, "isotope": "2H", "quadrupole_coupling_size_MHz": 0.259, "highest_NQR_line_MHz": 0.205}, "H13": {"Vzz_1e21_V_per_m2": 2.85, "asymmetry": 0.05, "isotope": "2H", "quadrupole_coupling_size_MHz": 0.197, "highest_NQR_line_MHz": 0.15}, "H14": {"Vzz_1e21_V_per_m2": 2.58, "asymmetry": 0.04, "isotope": "2H", "quadrupole_coupling_size_MHz": 0.178, "highest_NQR_line_MHz": 0.136}, "H15": {"Vzz_1e21_V_per_m2": 2.71, "asymmetry": 0.01, "isotope": "2H", "quadrupole_coupling_size_MHz": 0.187, "highest_NQR_line_MHz": 0.141}, "H16": {"Vzz_1e21_V_per_m2": 2.85, "asymmetry": 0.02, "isotope": "2H", "quadrupole_coupling_size_MHz": 0.197, "highest_NQR_line_MHz": 0.149}, "H17": {"Vzz_1e21_V_per_m2": 2.79, "asymmetry": 0.0, "isotope": "2H", "quadrupole_coupling_size_MHz": 0.193, "highest_NQR_line_MHz": 0.145}, "H18": {"Vzz_1e21_V_per_m2": 2.76, "asymmetry": 0.02, "isotope": "2H", "quadrupole_coupling_size_MHz": 0.191, "highest_NQR_line_MHz": 0.144}, "H19": {"Vzz_1e21_V_per_m2": 2.61, "asymmetry": 0.03, "isotope": "2H", "quadrupole_coupling_size_MHz": 0.18, "highest_NQR_line_MHz": 0.137}, "H20": {"Vzz_1e21_V_per_m2": 2.78, "asymmetry": 0.04, "isotope": "2H", "quadrupole_coupling_size_MHz": 0.192, "highest_NQR_line_MHz": 0.146}, "H21": {"Vzz_1e21_V_per_m2": 2.8, "asymmetry": 0.05, "isotope": "2H", "quadrupole_coupling_size_MHz": 0.193, "highest_NQR_line_MHz": 0.147}, "O1": {"Vzz_1e21_V_per_m2": 12.0, "asymmetry": 0.19, "isotope": "17O", "quadrupole_coupling_size_MHz": 7.46, "highest_NQR_line_MHz": 2.22}, "O2": {"Vzz_1e21_V_per_m2": -16.9, "asymmetry": 0.97, "isotope": "17O", "quadrupole_coupling_size_MHz": 10.5, "highest_NQR_line_MHz": 2.78}, "O3": {"Vzz_1e21_V_per_m2": 12.4, "asymmetry": 0.18, "isotope": "17O", "quadrupole_coupling_size_MHz": 7.65, "highest_NQR_line_MHz": 2.28}, "O4": {"Vzz_1e21_V_per_m2": -18.4, "asymmetry": 0.91, "isotope": "17O", "quadrupole_coupling_size_MHz": 11.4, "highest_NQR_line_MHz": 3.05}, "N": {"Vzz_1e21_V_per_m2": -11.6, "asymmetry": 0.2, "Vzz_axis": "at 75° to its shortest bond (to C)", "isotope": "14N", "quadrupole_coupling_size_MHz": 5.74, "highest_NQR_line_MHz": 4.59}, "S": {"Vzz_1e21_V_per_m2": 3.6, "asymmetry": 0.64, "isotope": "33S", "quadrupole_coupling_size_MHz": 6.04, "highest_NQR_line_MHz": 3.22}}}, "ground_state": {"method": "r²SCAN+rVV10", "program": "dft", "energy_above_hull_meV_per_atom": 177, "magnetic_order": "none"}, "notes_on_the_results": {"notes": ["By Löwdin's projections, N's p orbital along the axis of Vzz holds 1.71 electrons, and the two across it 1.18 each on average. These counts move charge from anions to cations, so they compare only between sites with like neighbours, and to about 0.03 electron. In our tests such counts followed large changes of a gradient, but not always those of about 10%.", "Where the asymmetry is near 1, Vzz's sign and axis say little.", "The remaining notes are on the crystal's structure and ground state.", "Its volume ends 5% smaller than in the measured structure from which it began. The calculation leaves out thermal and zero-point expansion."]}, "run_times": {"this_property": ["r²SCAN+rVV10 single point with electric field gradients (80 atoms, 60 k-points): 65 s on 16 vCPUs (Intel Xeon).", "r²SCAN+rVV10 single point (80 atoms, 60 k-points): 35 s on 16 vCPUs (AMD EPYC).", "Together these used 27 vCPU-minutes."]}}